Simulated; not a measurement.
{"property": "capture of carriers at a defect's level", "host": "crystalline InGaZnO₄, with Ga and Zn ordered in rows", "formula": "InGaZnO4", "space_group": "P2/m", "defect": "Zn on a site of Ga next to a vacancy of Ga", "symbol": "Zn_Ga–v_Ga", "level": "(0/-1)", "series": ["Capture at the levels of Zn_Ga–v_Ga in crystalline InGaZnO₄, with Ga and Zn ordered in rows", "Capture at the (0/-1) level of Zn_Ga in crystalline InGaZnO₄, with Ga and Zn ordered in rows, alone and with a neighbouring defect", "Capture at the (0/-1) level of v_Ga in crystalline InGaZnO₄, with Ga and Zn ordered in rows, alone and with a neighbouring defect"], "method": "Every value is calculated by DFT, and not measured, in our plane-wave PAW DFT code. Each is under its method's name: the screened hybrid HSE06; DD-r²SCAN, which is r²SCAN with a share of 1/ε∞ = 0.247 of unscreened exact exchange; the middle-range hybrid HISS; or plain r²SCAN, whose gap is too narrow. The cell has 168 sites, on r²SCAN's lattice, with one mean-value k-point and smooth cutoffs centred on 510 eV (HSE06 and HISS) and 540 eV (DD-r²SCAN and r²SCAN). Each charge's start came from a search of many sites, shapes and spins in r²SCAN and HSE06, on an earlier build. HSE06 relaxed those starts. To find two states that a downhill path joins, one charge's structure is then given the other charge and relaxed. Each method relaxed both states at those spins, and followed each along the line through the minima, with closed shells kept unpolarised. Lower electronic states were searched for at both minima's structures, and not at the other points. The points take a looser SCF tolerance than the default, which moved a test's energy by under 0.2 meV. Where the carrier leaves its orbital on the defect, the difference of the two curves is extended as a straight line. Levels have Kumagai and Oba's correction (Phys. Rev. B 89, 195205), and count from that method's own band edges. The ions beyond the cell are added, as a second vibration that a point charge displaces, to the relaxation energies, Huang–Rhys factors, light, barriers and cross-sections. Cross-sections follow Alkauskas, Yan and Van de Walle (Phys. Rev. B 90, 075202), on each method's anharmonic curves. All take HSE06's electron–phonon coupling with the bands within 26 meV of the edge, uncorrected for the cell's charge, and a point charge's Sommerfeld factor at HSE06's harmonic mean mass. That analysis is by our own code. There is no spin–orbit coupling, dispersion term, vibrational entropy or narrowing of the gap by vibrations.", "lab_check": {"result": "This kind missed most of the marks that were set before it was compared with measurements. Only its levels passed. The figures are HSE06's, mostly for Si, Ge and GaN, and no gate oxide or silicon nitride was checked.", "levels": "Passed in HSE06 and DD-r²SCAN, and missed in the other two. 55 of 57 were found, and missed by 0.13 eV on average (10% of the gap), and by up to 0.67. DD-r²SCAN's missed by 0.13, HISS's by 0.18 and r²SCAN's by 0.28. Differences within a host missed by 0.14 eV, which is 90% of their mean size, though those over 0.2 eV had the right sign in 93% of pairs. The only three in oxides (Ga₂O₃ and ZnO) were all about 0.4 eV too shallow (34 to 71% of their depth). HSE06's gaps of GaN and AlN are 8% too narrow, and the other hybrids' 5 to 16% too wide. Oxides' gaps may be further off.", "relaxation_energies": "Missed. 20 were too large by 0.17 eV on average (53% of the measured mean), as an offset and not a factor, and the other hybrids' were larger still. In GaN about 0.07 eV of that comes from how the measured ones are defined. Changes within a host were good to 28%, and those over 0.1 eV had the right sign in 96% of pairs. Ten phonon energies were 37% too low, largely as they leave out the ions beyond the cell.", "light": "Missed. All 16 energies were too low, by 0.45 eV on average (17%; DD-r²SCAN's missed by 12% and HISS's by 11%) and by up to 1.3 in ZnO, though changes over 0.2 eV within a host all had the right sign. Ten widths in GaN were within 11% on average, but their order was unreliable.", "cross_sections": "Missed badly. 30 of 44 got a value. The 16 that release under three times their relaxation energy were off by a median factor of 10, and by up to 10⁵. The other 14 were off by a median factor of about 6,000, and by up to 10¹⁰ or more, nearly all too low, as were all 7 at attractive centres.", "barriers": "Missed. The cross-sections' own had a value for only 11, which missed by 0.02 eV on average, or as much as their size. Of the 16 classical barriers on the curves, 8 were under 0.1 eV, and the rest were 0.12 to 2.3 eV. So a high barrier or a small cross-section here doesn't show that the real capture is slow."}, "known_error": "A random sample, of 69 levels of 25 defects, was repeated in HSE06 in a cell about twice as large, at one k-point. In gaps over 2 eV the levels moved by 0.3% of the gap on average, the relaxation energies by 1.5% of their mean and the barriers by 5% of theirs. In narrower gaps those were 1.3%, 7% and 27%, the last mostly in a few cases. Cross-sections typically moved under twofold, but at worst by over 10⁵ (in Ge). By the later, fuller set of those repeats, about one in nine distances between the minima, and one in seven Huang–Rhys factors, moved by 10% or more. Searching 26 crossings in all coordinates changed their barriers by about 20% of their mean, and lowered 5 by over 0.1 eV. In a small cell, VASP's HSE06 repeated 172 sums of the two relaxation energies to 0.3% of their mean in the wider gaps, and to 0.5% in the narrower. In one more it ended in another electronic state, and was 55% higher. A barrier that rests on an extended curve is rough. Searching 61 defects again, with three times the random moves, found a lower state at 7 of their 183 stable charges (4%).", "definitions": "Q is the mass-weighted distance along the straight line from the higher charge's minimum (x = 0) to the lower's (x = 1). A charge's relaxation energy is its energy at the other's structure above its own minimum. Its phonon energy is from the cell's curvature along Q about that minimum, and its Huang–Rhys factor counts the phonons in its relaxation. A barrier on the curves is the least classical energy at which the two states meet, with the carrier at its band's edge. Tunnelling or a crossing off the line can make a real activation energy far lower, and a repulsive centre's field adds to it. Marcus's is (released − λ)²/4λ, for the mean relaxation energy λ, where the two are within twofold. A capture is inverted if it releases more than the final charge's relaxation energy. Light's energies are vertical ones, between the level and that band's edge. They're given where they lie in the gap and both charges keep the carrier on the defect, and don't show that it glows. A width is at half height, for a Gaussian. It takes one vibration along the line for all those in the cell, and so is narrower than they would give wherever soft and stiff ones both take part. A cross-section is for direct capture by many phonons alone, into one final structure, and is the coefficient over √(3kT/m), with the density-of-states mass. It leaves out capture through excited or hydrogen-like states, other vibrations, Auger capture and light, so a real one can be far larger. The carrier is taken to be in its band, though many oxides trap holes by themselves. A host's atom between the sites, with an empty site beside it, has sometimes just swung aside by about 1 Å, with its bonds whole. A small v is a vacancy.", "notes_with_values_in_HSE06_unless_they_name_another_method": ["Some of these results are doubtful; see the notes after them."], "band_gap_eV": {"HSE06": 3.02, "DD-r²SCAN": 4.08, "HISS": 4.04, "r²SCAN": 1.79}, "level_above_valence_band_eV": {"HSE06": 1.6, "DD-r²SCAN": 2.15, "HISS": 2.06, "r²SCAN": 0.75}, "distance_between_the_minima_u½Å": {"HSE06": 4.23, "DD-r²SCAN": 5.31, "HISS": 5.43, "r²SCAN": 3.2}, "longest_move_of_an_atom_Å": {"HSE06": 0.65, "DD-r²SCAN": 0.92, "HISS": 0.96, "r²SCAN": 0.4}, "part_of_each_relaxation_energy_from_ions_beyond_the_cell_eV": 0.26, "states": [{"charge": 0, "net_spin_μB": 2, "structure_in_HSE06": "One O lies between the sites, with 1 O at 1.19 Å. One Zn lies 0.62 Å from a 5-fold site of Ga, with 4 O at 1.85 to 2.36 Å. A 5-fold site of Ga is empty, 1.40 Å from the O and 3.66 Å from the Zn. A 4-fold site of O is empty, 1.03 Å from the O and 2.46 Å from the Zn. The two empty sites are 2.15 Å apart. Those two atoms are 2.36 Å apart. Of the host's other atoms, these have drawn apart: Zn–O from 1.98 to 2.72 Å and O–Zn from 1.98 to 2.70 Å.", "relaxation_energy_eV": {"HSE06": 1.32, "DD-r²SCAN": 1.54, "HISS": 1.74, "r²SCAN": 0.72}, "phonon_energy_meV": {"HSE06": 22, "DD-r²SCAN": 17, "HISS": 18, "r²SCAN": 23}, "Huang_Rhys_factor": {"HSE06": 51.0, "DD-r²SCAN": 77.0, "HISS": 87.0, "r²SCAN": 23.0}}, {"charge": -1, "net_spin_μB": 1, "structure_in_HSE06": "One O lies between the sites, with 1 O at 1.31 Å and 1 Zn at 2.04 Å. One Zn lies 0.46 Å from a 5-fold site of Ga, with 4 O at 1.87 to 2.04 Å. A 5-fold site of Ga is empty, 1.48 Å from the O and 3.52 Å from the Zn. A 4-fold site of O is empty, 1.31 Å from the O and 2.30 Å from the Zn. The two empty sites are 2.15 Å apart. Those two atoms are 2.04 Å apart. Of the host's other atoms, these have drawn together: Zn–O from 2.34 to 1.95 Å and Zn–O from 2.34 to 1.95 Å.", "relaxation_energy_eV": {"HSE06": 1.76, "DD-r²SCAN": 1.83, "HISS": 1.9, "r²SCAN": 1.36}, "phonon_energy_meV": {"HSE06": 33, "DD-r²SCAN": 32, "HISS": 32, "r²SCAN": 33}, "Huang_Rhys_factor": {"HSE06": 49.0, "DD-r²SCAN": 53.0, "HISS": 54.0, "r²SCAN": 38.0}}], "electron_capture": {"reaction": "Zn_Ga–v_Ga(0) + e⁻ → Zn_Ga–v_Ga(-1)", "centre": "neutral", "energy_released_eV": {"HSE06": 1.42, "DD-r²SCAN": 1.93, "HISS": 1.98, "r²SCAN": 1.04}, "barrier_rests_on_an_extended_curve_in": "r²SCAN", "barrier_on_the_curves_eV": {"HSE06": 0.02, "DD-r²SCAN": 0.0, "HISS": 0.0, "r²SCAN": 0.01}, "Marcus's_barrier_eV": {"HSE06": 0.0, "DD-r²SCAN": 0.01, "HISS": 0.0, "r²SCAN": 0.0}, "emitted_light_eV": {"DD-r²SCAN": 0.1, "HISS": 0.09}, "absorbed_light_that_frees_the_carrier_eV": {"HSE06": 2.74, "DD-r²SCAN": 3.46, "HISS": 3.72, "r²SCAN": 1.77}, "doubts_on_the_cross_section": "In HSE06 the curves cross close to the minimum at which the coupling was taken, where a coupling that is linear in the move vanishes, so the cross-section may be off tenfold or more, mostly by being too small.", "direct_multiphonon_cross_section_at_300_K_cm²": {"HSE06": 1.3e-16}, "in_HSE06": {"coupling_eV_per_u½Å": 0.03, "coupling_taken_at": "Zn_Ga–v_Ga(0)", "Sommerfeld_factor_at_300_K": 1.0, "coefficient_at_300_K_cm³_per_s": 3e-09, "cross_section_cm²": {"150 K": 1.3e-16, "450 K": 1.1e-16}, "its_activation_energy_near_300_K_eV": 0.0}}, "hole_capture": {"reaction": "Zn_Ga–v_Ga(-1) + h⁺ → Zn_Ga–v_Ga(0)", "centre": "attractive", "energy_released_eV": {"HSE06": 1.6, "DD-r²SCAN": 2.15, "HISS": 2.06, "r²SCAN": 0.75}, "barrier_rests_on_an_extended_curve_in": "HSE06, DD-r²SCAN and HISS", "barrier_on_the_curves_eV": {"HSE06": 0.01, "DD-r²SCAN": "0.1 to 0.2, by where the extension begins", "HISS": 0.01, "r²SCAN": 0.0}, "Marcus's_barrier_eV": {"HSE06": 0.0, "DD-r²SCAN": 0.03, "HISS": 0.01, "r²SCAN": 0.02}, "emitted_light_eV": {"HSE06": 0.28, "DD-r²SCAN": 0.62, "HISS": 0.32}, "absorbed_light_that_frees_the_carrier_eV": {"DD-r²SCAN": 3.98, "HISS": 3.95}, "direct_multiphonon_cross_section_at_300_K_cm²": {"HSE06": 1.6e-14, "r²SCAN": 1.9e-14}, "in_HSE06": {"coupling_eV_per_u½Å": 0.0044, "coupling_taken_at": "Zn_Ga–v_Ga(0)", "Sommerfeld_factor_at_300_K": 18.0, "coefficient_at_300_K_cm³_per_s": 1.3e-07, "cross_section_cm²": {"150 K": 3.1e-14, "450 K": 1.1e-14}, "its_activation_energy_near_300_K_eV": -0.03}}, "agreement_between_methods": {"the_level_lies": {"in the gap's upper half": "HSE06, DD-r²SCAN and HISS", "in the gap's lower half": "r²SCAN"}, "the_lower_barrier_on_the_curves_is": {"neither, within 0.05 eV or both too high": "HSE06, HISS and r²SCAN"}, "the_electron's_capture_is": {"not inverted": "HSE06 and r²SCAN", "inverted": "DD-r²SCAN and HISS"}, "the_hole's_capture_is": {"inverted": "HSE06, DD-r²SCAN, HISS and r²SCAN"}, "range_of_λ_among_the_hybrids_as_percent_of_its_mean": 16}, "atoms_in_HSE06": {"orbital_that_takes_the_carrier": "By Löwdin's projections at x = 0.5 and one k-point, which can make like atoms differ, it has 41% on O1 (mostly p) and 40% on O2 (mostly p), and 1% on the half of the atoms that is furthest from the defect.", "bonds_and_near_distances_that_change_most_Å_from_0_to_-1": ["Zn6–O2 2.719 → 2.109", "O2–Zn5 2.700 → 2.129", "O8–O2 2.912 → 3.465", "O2–O7 2.893 → 3.386", "O2–O6 2.563 → 2.903", "O1–Zn1 2.364 → 2.045", "O1–O2 1.194 → 1.310", "O5–Zn5 2.105 → 2.176", "Zn4–O4 2.036 → 1.969"], "shortest_distances_between_a_vacancy's_neighbours_Å": ["O–O 1.19 → 1.31 (2.61 in the perfect crystal)", "O–O 2.56 → 2.90 (2.91 in the perfect crystal)", "O–O 2.64 → 2.86 (2.72 in the perfect crystal)", "O–O 2.66 → 2.85 (2.72 in the perfect crystal)", "O–O 2.89 → 3.39 (3.22 in the perfect crystal)", "O–O 2.91 → 3.47 (3.22 in the perfect crystal)"], "columns": "atom | place at x = 0, in Å from the defect's middle | move to x = 1, in Å | moments at x = 0 and 1, in μB | Bader charges likewise", "nearest_atoms": ["Zn1 | -1.43 -0.83 1.22 | 0.14 0.05 -0.06 | 0.02 0.03 | 1.30 1.33", "O1 | 0.15 0.10 -0.27 | -0.31 -0.11 -0.09 | 0.89 0.49 | -0.09 -0.35", "O2 | -0.29 -0.16 -1.35 | -0.55 -0.33 -0.02 | 0.93 0.40 | -0.02 -0.45", "O3 | -1.00 -0.58 3.00 | 0.00 0.00 0.00 | 0.00 0.00 | -1.32 -1.32", "O4 | -0.97 -2.53 0.47 | -0.01 -0.08 0.11 | 0.01 0.00 | -1.31 -1.32", "O5 | -2.65 0.43 0.47 | -0.04 0.01 0.10 | 0.01 0.02 | -1.31 -1.31", "O6 | 0.68 0.40 -3.66 | 0.01 0.00 -0.01 | 0.04 0.01 | -1.25 -1.26", "O7 | 2.52 -0.77 -1.06 | -0.01 0.01 -0.01 | 0.02 0.01 | -1.29 -1.29", "Zn2 | 2.59 -0.72 0.90 | -0.06 0.02 -0.02 | 0.01 0.00 | 1.33 1.33", "O8 | 0.61 2.60 -1.06 | 0.01 0.04 -0.01 | 0.02 0.00 | -1.29 -1.29", "Zn3 | 0.67 2.63 0.90 | -0.01 -0.06 -0.03 | 0.01 0.00 | 1.33 1.34", "Zn4 | -2.68 -3.51 0.97 | 0.00 0.01 0.03 | 0.00 0.00 | 1.33 1.34", "Zn5 | -2.88 0.54 -1.62 | 0.16 -0.06 0.02 | 0.01 0.02 | 1.34 1.37", "Zn6 | -0.98 -2.78 -1.61 | 0.02 0.19 0.04 | 0.01 0.01 | 1.33 1.36"]}, "curves_in_HSE06": {"columns": "x | Q in u½Å | the cell's energy in eV above its own minimum, of Zn_Ga–v_Ga(0) | of Zn_Ga–v_Ga(-1). Brackets mark a point that the curve leaves out, as one charge's electrons are changing their state there or before it, and a dash one that wasn't obtained.", "points": ["-1.72 | -7.27 | 2.415 | –", "-1.25 | -5.30 | 1.326 | –", "-0.79 | -3.34 | 0.564 | –", "-0.35 | -1.50 | 0.125 | (2.222)", "0.00 | 0.00 | 0.000 | 1.503", "0.17 | 0.71 | 0.031 | 1.124", "0.33 | 1.41 | 0.125 | 0.778", "0.50 | 2.12 | 0.285 | 0.474", "0.67 | 2.82 | 0.505 | 0.227", "0.83 | 3.53 | 0.774 | 0.061", "1.00 | 4.23 | (1.060) | 0.000", "1.26 | 5.32 | (1.427) | 0.169", "1.48 | 6.25 | – | 0.623", "1.70 | 7.19 | – | 1.413", "1.93 | 8.17 | – | 2.596"]}, "host_crystal": {"primitive_cell_Å": ["6.6346 0.0248 0.0275", "-1.6479 2.8543 0.0000", "1.6985 0.9806 8.6074"], "supercell_matrix": [[-2, -3, 1], [0, 3, -1], [-1, -3, -1]], "nearest_image_Å": 13.2, "means_over_directions_in_r²SCAN": {"optical_permittivity": 4.05, "static_permittivity": 11.9, "mean_longitudinal_optical_phonon_meV": 70}, "masses_of_one_band_and_valley_in_HSE06": {"electron": {"density_of_states": 0.25, "harmonic_mean": 0.25}, "hole": {"density_of_states": 2.1, "harmonic_mean": 1.7}}}, "notes_on_the_results": {"notes_with_values_in_HSE06_unless_they_name_another_method": ["In HSE06, DD-r²SCAN, HISS and r²SCAN the carrier changes its orbital on the defect between the minima. The curves keep to one orbital, so barriers beyond that change are less sure.", "In HSE06, DD-r²SCAN and HISS an atom moves by over 0.6 Å, so one straight vibration describes the change only roughly.", "In DD-r²SCAN the range of the hole's barrier includes an extension from a point at which two orbitals seem to mix, which tends to be too high.", "In HISS an atom ended over 0.25 Å from its start, so the values are for another structure than HSE06's."]}, "run_times": ["HSE06 relaxation and search for lower electronic states in our DFT code, 3 runs (167 atoms): 27 to 102 s each on one H100.", "HSE06 in our DFT code: both charges' relaxations, the points of both curves, and the searches for lower electronic states (167 atoms): 326 s on one H100.", "HSE06 relaxation of the perfect supercell, and band edges in the primitive cell, in our DFT code (168 atoms): 20 s on one H200.", "HSE06 electron–phonon couplings with the band edges in our DFT code (167 atoms): 218 s on one H100.", "DD-r²SCAN in our DFT code: both charges' relaxations, the points of both curves, and the searches for lower electronic states (167 atoms): 540 s on one H100.", "DD-r²SCAN relaxation of the perfect supercell, and band edges in the primitive cell, in our DFT code (168 atoms): 27 s on one H200.", "HISS in our DFT code: both charges' relaxations, the points of both curves, and the searches for lower electronic states (167 atoms): 619 s on one H100.", "HISS relaxation of the perfect supercell, and band edges in the primitive cell, in our DFT code (168 atoms): 41 s on one H200.", "r²SCAN in our DFT code: both charges' relaxations, the points of both curves, and the searches for lower electronic states (167 atoms): 1,720 s on 32 vCPUs (Intel Xeon 6975P-C).", "r²SCAN relaxation of the perfect supercell, and band edges in the primitive cell, in our DFT code (168 atoms): 18 s on 32 vCPUs (AMD EPYC)."]}